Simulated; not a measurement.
{"step": "Ir(EtCp)(CO)* → Ir(CO)* + (EtCp)*", "abbreviations": {"EtCp": "ethylcyclopentadienyl, C7H9"}, "face": "Ir(111)", "about": "Part of a network of reactions for the thermal atomic layer deposition of Ir on itself. The slab was cut from the crystal at rev-vdW-DF2's lattice (a = 3.859 Å), and is 11.1 Å thick, with its lowest 67% of atoms held. In rev-vdW-DF2's tests of this slab with Cl, CO and an adatom, a finer k-mesh than the energies' moved an energy of adsorption by up to 0.02 eV (1.0%), a wider cell (where the site was the same) by 0.05 eV (2.3%), and more held layers by 0.06 eV (2.9%), where the percentages are of those energies' mean size.", "method": "Plane-wave PAW DFT in our DFT code. rev-vdW-DF2 made the structures and vibrations, from starts that learned potentials proposed, and r²SCAN+rVV10, optB88-vdW and RPBE are single points on those structures. optB88-vdW is close kin to rev-vdW-DF2, so their agreement shows little, and RPBE has no dispersion, so it binds large fragments too weakly. A star marks what is adsorbed. Each fragment is alone in its cell on a clean face, where a film that grows is crowded and rough. Energies are electronic, with no zero-point energy unless they say so. The slab is Ir150, with its lowest 100 atoms held, in a cell of 1.61 nm² by 30 Å, with a dipole correction. Its k-mesh is 2×2 shifted for structures and 3×3 shifted for energies, which are extrapolated from a Gaussian smearing of 0.2 eV. Each energy had a search for lower electronic states. rev-vdW-DF2's also tested for a magnet, and the other methods have spin only where it found one. Wavenumbers are with the slab held still, so by the reduced mass the stretch of a bond to one of its atoms is too low, by up to about half where that atom is much the lighter. Reactants and products are each at their lowest found, and apart, from runs that aren't among those timed here. Atoms count as bonded within 1.22 times the sum of their covalent radii plus 0.1 Å, and hollows of different stacking aren't told apart.", "search": "The learned potential PET-MAD began 32 scans, and refined the lowest, which it also tried at 24 other places. Another learned potential climbed from 32 copies of the lowest tops. DFT tried 3 of the lowest paths, and a lower one may exist. Moves between sites and conformers are taken to be faster than the step. One calculator jumped between all these structures, which is the likely cause of any warning on its trajectory's energy.", "known_errors": ["Against 15 barriers of small molecules on Ru, Rh, Ir and NiAl, derived from measurements (three are those of functionals that match molecular beams, one of them RPBE), the mean absolute error was 0.41 eV (46% of the mean size) in rev-vdW-DF2, 0.50 (55%) in r²SCAN+rVV10, 0.35 (39%) in optB88-vdW and 0.16 (18%) in RPBE. On average rev-vdW-DF2 put the 7 from the gas 0.56 eV (77%) too low, the 5 splittings on the surface 0.29 eV (31%) too low and the 3 recombinations 0.28 eV (22%) too high. In rev-vdW-DF2, 29 differences between them of over 0.2 eV (0.87 on average) were 58% off, and 86% had the right sign. So rev-vdW-DF2 missed our pass mark (0.2 eV and 25%, with differences under 50% off and 85% right in sign). RPBE met it. Trends between faces are barely tested. No measured case had a halogen, a precursor or a large ligand, or was on Mo or a silicide.", "In all 26 whole reactions that were checked against tabulated enthalpies (of metal halides, carbonyls and RuO₄), all four methods put the way from the gaseous precursor to the film too far uphill, by a mean 1.6 to 1.9 eV a molecule (47% to 57% of the mean size). Their spread doesn't show this error, and how it's shared among the steps is unknown.", "A random 162 steps were searched again on PET-MAD alone, about three times as hard and from another seed. In rev-vdW-DF2 its top was over 0.1 eV lower (about 14% of a typical barrier) in 24, and that much higher in 11. Only 10 of the lower ones were converged saddles that lead to the products, and those were at most 0.5 eV lower.", "As a test of the program alone, VASP made r²SCAN+rVV10 single points on the same structures for 1099 steps of smaller fragments without spin. Its barriers differed from our DFT code's by a mean 0.004 eV (0.6% of their mean size), and by at most 0.03."], "outcome": "The top is a saddle that was converged on DFT's forces, with a negative curvature along its mode. DFT relaxations from its two sides gave the structures before and after it. Those could stop at 0.05 eV/Å, so either may be a shelf and no true minimum.", "top_above_the_reactants_eV": {"rev-vdW-DF2": 0.67, "r²SCAN+rVV10": 0.67, "optB88-vdW": 0.74, "RPBE": 1.19, "range": "0.52 eV, 64% of their mean size (0.07 eV without RPBE)"}, "reaction_energy_eV": {"rev-vdW-DF2": 0.31, "r²SCAN+rVV10": 0.29, "optB88-vdW": 0.37, "RPBE": 0.73, "range": "0.44 eV, 104% of their mean size (0.08 eV without RPBE)", "signs": "agree"}, "rates": {"about": "By transition-state theory, at kT/h over the highest in free energy of the top and the two sides, with no tunnelling, diffusion or count of equivalent paths. Where two fragments meet, a constant is per site, and is to be multiplied by both coverages. The adsorbate's atoms vibrate harmonically on a rigid slab, with imaginary modes and those under 50 cm⁻¹ raised to that, which understates the entropy of what is loosely bound.", "°C": [200, 300, 400], "forward": {"rev-vdW-DF2_zero_point_change_to_the_top_eV": -0.08, "rev-vdW-DF2_prefactor_over_the_top_at_300_°C_per_s": "7.9e+11", "log10_rate_constant_per_s": {"rev-vdW-DF2": [5.5, 6.6, 7.4], "r²SCAN+rVV10": [5.6, 6.7, 7.5], "optB88-vdW": [4.8, 6.1, 7.0], "RPBE": [0.0, 2.1, 3.5], "range": [5.6, 4.6, 4.0], "range_without_RPBE": [0.8, 0.6, 0.5]}}, "backward": {"rev-vdW-DF2_zero_point_change_to_the_top_eV": -0.02, "rev-vdW-DF2_prefactor_over_the_top_at_300_°C_per_s": "2.0e+12", "log10_rate_constant_per_s": {"rev-vdW-DF2": [8.6, 9.3, 9.7], "r²SCAN+rVV10": [8.5, 9.2, 9.6], "optB88-vdW": [8.6, 9.2, 9.7], "RPBE": [7.6, 8.4, 9.0], "range": [1.0, 0.9, 0.7], "range_without_RPBE": [0.1, 0.1, 0.1]}}}, "in_rev-vdW-DF2": {"apart": {"Ir(EtCp)(CO)*": "Ir to 3 Ir; C to 1 Ir", "Ir(CO)*": "Ir to 3 Ir", "(EtCp)*": "C to 1 Ir (×5)"}, "along_the_path": {"before": {"eV_against_the_top_on_the_structures_mesh": -0.17, "parting_Ir1–C16_Å": 2.46, "bonded": "Ir to 3 Ir; C to 1 Ir (×5)"}, "top": {"eV_against_the_top_on_the_structures_mesh": 0.0, "parting_Ir1–C16_Å": 3.14, "bonded": "Ir to 4 Ir; C to 1 Ir (×5)"}, "after": {"eV_against_the_top_on_the_structures_mesh": -0.39, "parting_Ir1–C16_Å": 3.84, "bonded": "Ir to 3 Ir; C to 1 Ir (×5)"}}, "at_the_top": {"bonds_to_the_slab_Å": {"Ir1–Ir(s)": [2.5, 2.51, 2.93, 2.99], "C9–Ir(s)": [2.23], "C10–Ir(s)": [2.21], "C12–Ir(s)": [2.2], "C14–Ir(s)": [2.19], "C16–Ir(s)": [2.13]}, "own_bonds_Å": {"C2–C6": 1.52, "C6–C9": 1.51, "C9–C10": 1.44, "C10–C12": 1.49, "C12–C14": 1.44, "C9–C16": 1.51, "C14–C16": 1.5, "Ir1–C18": 1.84, "C18–O19": 1.16}, "bader_charge_e": -0.11, "bader_charges_e": {"Ir1": 0.14, "C2": 0.02, "C6": 0.06, "C9": -0.06, "C10": -0.09, "C12": -0.08, "C14": -0.08, "C16": -0.09, "C18": 0.9, "O19": -1.09}, "work_function_eV": {"clean": 5.75, "with_it": 4.95}, "d_band_centre_of_the_bonded_atoms_when_clean_eV": -2.13, "largest_move_of_a_slab_atom_Å": 0.21, "wavenumbers_cm-1": "43i 33 52 80 107 108 131 133 147 164 228 240 335 377 393 400 412 449 518 571 592 622 739 749 819 829 852 898 938 947 953 964 1018 1037 1041 1098 1179 1206 1232 1274 1316 1320 1352 1366 1395 1402 1429 1956 2789 2795 2825 2892 2973 3024 3078 3083 3094", "structure_Å": "Ir1 0.00 0.00 1.99; C2 -2.18 5.30 3.31; H3 -3.12 5.44 3.87; H4 -2.29 5.87 2.36; H5 -1.36 5.78 3.87; C6 -1.87 3.84 3.04; H7 -0.89 3.74 2.54; H8 -1.75 3.32 4.01; C9 -2.90 3.04 2.28; C10 -4.32 3.32 2.23; H11 -4.77 4.22 2.65; C12 -5.06 2.03 2.21; H13 -6.07 1.94 2.61; C14 -4.09 0.97 2.19; H15 -4.28 -0.03 2.60; C16 -2.72 1.55 2.17; H17 -2.02 1.12 2.92; C18 1.14 -0.70 3.25; O19 1.91 -1.17 3.98; Ir(s) -0.87 -1.25 0.00; Ir(s) -2.06 1.20 0.18; Ir(s) 1.91 -1.09 0.05; Ir(s) 0.65 1.38 0.00; Ir(s) -3.49 3.63 0.21; Ir(s) -4.89 1.22 0.17"}}, "notes": ["Whatever has over nine atoms other than H is in a wider cell than the rest. Each energy is taken against its own cell's clean slab."], "run_times": ["a search for a fragment's poses with the learned potential PET-MAD (169 atoms): 1,849 s on 16 vCPUs (AMD EPYC).", "a search for a step's saddles with the learned potential PET-MAD (169 atoms): 4,762 s on 16 vCPUs (AMD EPYC).", "rev-vdW-DF2 search for a saddle and its ends in our DFT code, with the learned potential PET-MAD choosing the steps, 2 runs (169 atoms): 2,353 to 4,275 s each on 16 vCPUs (AMD EPYC).", "rev-vdW-DF2 relaxation of a slab in our DFT code (150 atoms): 177 s on 16 vCPUs (AMD EPYC).", "a run of our DFT code that needed more memory, 2 runs (150 to 169 atoms): 260 to 399 s each on 16 vCPUs (AMD EPYC).", "rev-vdW-DF2 single point on a slab in our DFT code, with a search for lower electronic states, 2 runs (150 to 169 atoms): 962 to 1,086 s each on 32 vCPUs (AMD EPYC).", "r²SCAN+rVV10 single point on a slab in our DFT code, with a search for lower electronic states, 2 runs (150 to 169 atoms): 475 to 930 s each on 16 vCPUs (AMD EPYC).", "optB88-vdW single point on a slab in our DFT code, with a search for lower electronic states, 2 runs (150 to 169 atoms): 189 to 398 s each on 16 vCPUs (AMD EPYC).", "RPBE single point on a slab in our DFT code, with a search for lower electronic states, 2 runs (150 to 169 atoms): 123 to 348 s each on 16 vCPUs (AMD EPYC).", "rev-vdW-DF2 single point on a slab in our DFT code, with a search for lower electronic states (150 atoms): 111 s on 16 vCPUs (AMD EPYC).", "searches for saddles and their ends with a learned potential, and not DFT (169 atoms): 28 s on one shared H100.", "rev-vdW-DF2 force constants of an adsorbate by finite differences in our DFT code, 4 runs (169 atoms): 2,115 to 2,926 s each on 16 vCPUs (AMD EPYC)."]}